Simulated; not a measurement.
{"formula": "CaIn8", "space_group": "I4/mmm", "property": "optical response and colour of a metal", "method": {"name": "r²SCAN", "program": "dft", "known_error": "In our tests on 21 metals, its reflectance near 633 nm missed the measured one by 4 percentage points in the median, but by 19 to 28 in copper, TiN and AuAl₂, and in an earlier test by 38 in VN."}, "notes": ["The spectrum is that of independent particles, without local fields or spin–orbit coupling. The free electrons' damping isn't calculated, but taken as 0.1 eV. The transitions between bands are smeared by 0.1 eV, and their lifetimes, which would smooth peaks and dips, are left out.", "A reflectance is a flat surface's at normal incidence, and the colour is that of its mirror reflection in daylight. They and ε are means over polarisations. The film is free-standing and has that mean ε, and the sunlight is AM1.5G. The sphere is far smaller than the wavelength, and a value for a range is a mean over photon energy.", "The lowest plasmon is taken as the first energy at which ε₁ rises through zero with an ε₂ under 2, or under 5 if that zero is sharp. The strongest peak of energy loss can lie far higher. Over 8 eV ε₁ often grazes zero, so the plasmon can be many eV wide, and another zero could have counted. Its energy hasn't been tested against measurement."], "structure": {"cell": {"a": 9.983, "c": 4.76}, "sites": [["Ca", "2a", 0, 0, 0], ["In", "8h", 0.3279, 0.3279, 0], ["In", "8i", 0.3389, 0, 0]], "relaxed_in": "r²SCAN", "starting_structure": "a calculated one from the Alexandria database"}, "values": {"unscreened_plasma_energy_of_free_electrons_eV": 5.85, "least_unscreened_plasma_energy_over_polarisations_eV": 5.73, "polarisation_of_plasmon_and_onset": "none, as they are those of the mean ε", "lowest_plasmon_eV": 11.11, "interband_onset_eV": null, "reflectance_percent": {"450 nm": 87, "550 nm": 87, "633 nm": 86, "650 nm": 86}, "permittivity_at_633_nm": {"ε1": -40, "ε2": 24}, "interband_ε2": {"0.5 eV": 202, "0.75 eV": 121, "1 eV": 93, "1.25 eV": 74, "1.5 eV": 51, "2 eV": 22, "3 eV": 5.6, "5 eV": 1.6}, "plasmonic_quality_−ε1/ε2_at_633_nm": 1.7, "colour_CIELAB": {"L*": 95, "a*": 0, "b*": 0, "C*": 1}, "sunlight_absorbed_by_an_opaque_piece_percent": 15, "daylight_through_a_10_nm_film_percent": 13, "width_of_hyperbolic_range_eV": 0.0, "absorption_of_a_small_sphere_in_water_um2_per_um3": {"400 to 700 nm": 4.7, "700 to 1350 nm": 1.4}, "mean_interband_ε2_from_800_to_2500_nm": 101}, "ground_state": {"method": "r²SCAN", "program": "dft", "energy_above_hull_meV_per_atom": 50, "magnetic_order": "none"}, "notes_on_the_results": {"notes": ["The free electrons' plasma energy is 5.85 eV (5.7 across c and 6.1 along c). With the transitions between bands, the lowest plasmon lies at 11.11 eV, where the mean ε₁ rises through zero and ε₂, with the free electrons' part, is 0.10.", "The mean ε₂ of the transitions between bands is already over 1 at 0.3 eV, the lowest energy that is looked at, so no onset is given. A clear window, in which it stays under 1 just above the plasmon, is looked for only where the plasmon lies under 5 eV.", "At 633 nm, depending on the polarisation, it reflects 85% across c and 87% along c, a contrast of 2 points.", "The absorption of a small sphere of it in water has no strong, clear peak between 0.5 and 5 eV, but rises to 130 μm² per μm³ by 5 eV. The sphere's plasmon needs ε₁ near −3.5 and a small ε₂."]}, "run_times": {"this_property": ["r²SCAN single point with independent-particle optics (9 atoms, 320 k-points, 80-point k-mesh for the optics, 129 bands, k·p interpolation between the k-points): 76 s on 4 vCPUs (AMD EPYC)."]}}